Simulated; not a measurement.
{"property": "capture of carriers at a defect's level", "host": "monoclinic HfO₂", "formula": "HfO2", "space_group": "P2_1/c", "defect": "Sc on a site of Hf next to a vacancy of O", "symbol": "Sc_Hf–v_O", "level": "(+2/+1)", "lies_on": "site 2 of O's 2 kinds (3 Hf at a mean 2.08 Å in the crystal)", "series": ["Capture at the levels of Sc_Hf–v_O in monoclinic HfO₂", "Capture at the (+2/+1) level of Sc_Hf in monoclinic HfO₂, alone and with a neighbouring defect", "Capture at the (+2/+1) level of v_O in monoclinic HfO₂, alone and with a neighbouring defect"], "method": "Every value is calculated by DFT, and not measured, in our plane-wave PAW DFT code. Each is under its method's name: the screened hybrid HSE06; DD-r²SCAN, which is r²SCAN with a share of 1/ε∞ = 0.22 of unscreened exact exchange; the middle-range hybrid HISS; or plain r²SCAN, whose gap is too narrow. The cell has 144 sites, on r²SCAN's lattice, with one mean-value k-point and smooth cutoffs centred on 510 eV (HSE06 and HISS) and 540 eV (DD-r²SCAN and r²SCAN). Each charge's start came from a search of many sites, shapes and spins in r²SCAN and HSE06, on an earlier build. HSE06 relaxed those starts. To find two states that a downhill path joins, one charge's structure is then given the other charge and relaxed. Each method relaxed both states at those spins, and followed each along the line through the minima, with closed shells kept unpolarised. Lower electronic states were searched for at both minima's structures, and not at the other points. The points take a looser SCF tolerance than the default, which moved a test's energy by under 0.2 meV. Where the carrier leaves its orbital on the defect, the difference of the two curves is extended as a straight line. Levels have Kumagai and Oba's correction (Phys. Rev. B 89, 195205), and count from that method's own band edges. The ions beyond the cell are added, as a second vibration that a point charge displaces, to the relaxation energies, Huang–Rhys factors, light, barriers and cross-sections. Cross-sections follow Alkauskas, Yan and Van de Walle (Phys. Rev. B 90, 075202), on each method's anharmonic curves. All take HSE06's electron–phonon coupling with the bands within 26 meV of the edge, uncorrected for the cell's charge, and a point charge's Sommerfeld factor at HSE06's harmonic mean mass. That analysis is by our own code. There is no spin–orbit coupling, dispersion term, vibrational entropy or narrowing of the gap by vibrations.", "lab_check": {"result": "This kind missed most of the marks that were set before it was compared with measurements. Only its levels passed. The figures are HSE06's, mostly for Si, Ge and GaN, and no gate oxide or silicon nitride was checked.", "levels": "Passed in HSE06 and DD-r²SCAN, and missed in the other two. 55 of 57 were found, and missed by 0.13 eV on average (10% of the gap), and by up to 0.67. DD-r²SCAN's missed by 0.13, HISS's by 0.18 and r²SCAN's by 0.28. Differences within a host missed by 0.14 eV, which is 90% of their mean size, though those over 0.2 eV had the right sign in 93% of pairs. The only three in oxides (Ga₂O₃ and ZnO) were all about 0.4 eV too shallow (34 to 71% of their depth). HSE06's gaps of GaN and AlN are 8% too narrow, and the other hybrids' 5 to 16% too wide. Oxides' gaps may be further off.", "relaxation_energies": "Missed. 20 were too large by 0.17 eV on average (53% of the measured mean), as an offset and not a factor, and the other hybrids' were larger still. In GaN about 0.07 eV of that comes from how the measured ones are defined. Changes within a host were good to 28%, and those over 0.1 eV had the right sign in 96% of pairs. Ten phonon energies were 37% too low, largely as they leave out the ions beyond the cell.", "light": "Missed. All 16 energies were too low, by 0.45 eV on average (17%; DD-r²SCAN's missed by 12% and HISS's by 11%) and by up to 1.3 in ZnO, though changes over 0.2 eV within a host all had the right sign. Ten widths in GaN were within 11% on average, but their order was unreliable.", "cross_sections": "Missed badly. 30 of 44 got a value. The 16 that release under three times their relaxation energy were off by a median factor of 10, and by up to 10⁵. The other 14 were off by a median factor of about 6,000, and by up to 10¹⁰ or more, nearly all too low, as were all 7 at attractive centres.", "barriers": "Missed. The cross-sections' own had a value for only 11, which missed by 0.02 eV on average, or as much as their size. Of the 16 classical barriers on the curves, 8 were under 0.1 eV, and the rest were 0.12 to 2.3 eV. So a high barrier or a small cross-section here doesn't show that the real capture is slow."}, "known_error": "A random sample, of 69 levels of 25 defects, was repeated in HSE06 in a cell about twice as large, at one k-point. In gaps over 2 eV the levels moved by 0.3% of the gap on average, the relaxation energies by 1.5% of their mean and the barriers by 5% of theirs. In narrower gaps those were 1.3%, 7% and 27%, the last mostly in a few cases. Cross-sections typically moved under twofold, but at worst by over 10⁵ (in Ge). By the later, fuller set of those repeats, about one in nine distances between the minima, and one in seven Huang–Rhys factors, moved by 10% or more. Searching 26 crossings in all coordinates changed their barriers by about 20% of their mean, and lowered 5 by over 0.1 eV. In a small cell, VASP's HSE06 repeated 172 sums of the two relaxation energies to 0.3% of their mean in the wider gaps, and to 0.5% in the narrower. In one more it ended in another electronic state, and was 55% higher. A barrier that rests on an extended curve is rough. Searching 61 defects again, with three times the random moves, found a lower state at 7 of their 183 stable charges (4%).", "definitions": "Q is the mass-weighted distance along the straight line from the higher charge's minimum (x = 0) to the lower's (x = 1). A charge's relaxation energy is its energy at the other's structure above its own minimum. Its phonon energy is from the cell's curvature along Q about that minimum, and its Huang–Rhys factor counts the phonons in its relaxation. A barrier on the curves is the least classical energy at which the two states meet, with the carrier at its band's edge. Tunnelling or a crossing off the line can make a real activation energy far lower, and a repulsive centre's field adds to it. Marcus's is (released − λ)²/4λ, for the mean relaxation energy λ, where the two are within twofold. A capture is inverted if it releases more than the final charge's relaxation energy. Light's energies are vertical ones, between the level and that band's edge. They're given where they lie in the gap and both charges keep the carrier on the defect, and don't show that it glows. A width is at half height, for a Gaussian. It takes one vibration along the line for all those in the cell, and so is narrower than they would give wherever soft and stiff ones both take part. A cross-section is for direct capture by many phonons alone, into one final structure, and is the coefficient over √(3kT/m), with the density-of-states mass. It leaves out capture through excited or hydrogen-like states, other vibrations, Auger capture and light, so a real one can be far larger. The carrier is taken to be in its band, though many oxides trap holes by themselves. A host's atom between the sites, with an empty site beside it, has sometimes just swung aside by about 1 Å, with its bonds whole. A small v is a vacancy.", "notes_with_values_in_HSE06_unless_they_name_another_method": ["In this host HSE06 traps a hole with no defect, about 0.11 eV from its band's edge. So a defect binds one only by as much as its level is deeper than that.", "Some of these results are doubtful; see the notes after them."], "band_gap_eV": {"HSE06": 5.72, "DD-r²SCAN": 6.58, "HISS": 6.58, "r²SCAN": 4.59}, "level_above_valence_band_eV": {"HSE06": 0.25, "DD-r²SCAN": 0.72, "HISS": 0.74}, "distance_between_the_minima_u½Å": {"HSE06": 3.13, "DD-r²SCAN": 3.27, "HISS": 3.35}, "longest_move_of_an_atom_Å": {"HSE06": 0.25, "DD-r²SCAN": 0.25, "HISS": 0.24}, "part_of_each_relaxation_energy_from_ions_beyond_the_cell_eV": 0.28, "states": [{"charge": 2, "net_spin_μB": 1, "structure_in_HSE06": "One Sc lies on a 7-fold site of Hf, with 6 O at 2.04 to 2.16 Å. A 3-fold site of O is empty, 2.31 Å from the Sc.", "relaxation_is_a_rough_one_from_an_extended_curve_in": "HSE06, DD-r²SCAN and HISS", "relaxation_energy_eV": {"HSE06": 1.16, "DD-r²SCAN": 1.19, "HISS": 1.43}, "phonon_energy_meV": {"HSE06": 28, "DD-r²SCAN": 29, "HISS": 29}, "Huang_Rhys_factor": {"HSE06": 35.0, "DD-r²SCAN": 35.0, "HISS": 42.0}}, {"charge": 1, "net_spin_μB": 0, "structure_in_HSE06": "One Sc lies on a 7-fold site of Hf, with 6 O at 2.05 to 2.24 Å. A 3-fold site of O is empty, 2.28 Å from the Sc.", "relaxation_energy_eV": {"HSE06": 1.46, "DD-r²SCAN": 1.54, "HISS": 1.61}, "phonon_energy_meV": {"HSE06": 33, "DD-r²SCAN": 32, "HISS": 33}, "Huang_Rhys_factor": {"HSE06": 39.0, "DD-r²SCAN": 42.0, "HISS": 44.0}}], "electron_capture": {"reaction": "Sc_Hf–v_O(+2) + e⁻ → Sc_Hf–v_O(+1)", "centre": "attractive", "energy_released_eV": {"HSE06": 5.46, "DD-r²SCAN": 5.86, "HISS": 5.83}, "barrier_on_the_curves_eV": {"HSE06": "over 2.5", "DD-r²SCAN": "over 2.5", "HISS": "over 2.5"}, "Marcus's_barrier_eV": {"HSE06": "over 2.5", "DD-r²SCAN": "over 2.5", "HISS": "over 2.5"}, "emitted_light_eV": {"HSE06": 4.01, "DD-r²SCAN": 4.32, "HISS": 4.22}, "its_width_at_0_K_eV": {"HSE06": 0.59, "DD-r²SCAN": 0.59, "HISS": 0.6}, "doubts_on_the_cross_section": "In HSE06 the capture releases over three times its relaxation energy, where one vibration gives far too little, and other routes usually take over. An attractive centre often captures much faster through its hydrogen-like states.", "direct_multiphonon_cross_section_at_300_K_cm²": {"HSE06": "under 1e-24", "DD-r²SCAN": "under 1e-24", "HISS": "under 1e-24"}, "in_HSE06": {"coupling_eV_per_u½Å": 0.016, "coupling_taken_at": "Sc_Hf–v_O(+2)", "Sommerfeld_factor_at_300_K": 21.0}}, "hole_capture": {"reaction": "Sc_Hf–v_O(+1) + h⁺ → Sc_Hf–v_O(+2)", "centre": "repulsive", "energy_released_eV": {"HSE06": 0.25, "DD-r²SCAN": 0.72, "HISS": 0.74}, "barrier_rests_on_an_extended_curve_in": "HSE06, DD-r²SCAN and HISS", "barrier_on_the_curves_eV": {"DD-r²SCAN": 0.06, "HISS": 0.09}, "Marcus's_barrier_eV": {"HSE06": 0.21, "DD-r²SCAN": 0.08, "HISS": 0.1}, "absorbed_light_that_frees_the_carrier_eV": {"HSE06": 1.71, "DD-r²SCAN": 2.26, "HISS": 2.35}, "direct_multiphonon_cross_section_at_300_K_cm²": {"HSE06": 7.8e-20, "DD-r²SCAN": 1.8e-17, "HISS": 4.5e-18}, "its_range_among_the_hybrids_in_decades": 2.4, "in_HSE06": {"coupling_eV_per_u½Å": 0.051, "coupling_taken_at": "Sc_Hf–v_O(+2)", "Sommerfeld_factor_at_300_K": 0.0014, "coefficient_at_300_K_cm³_per_s": 5.1e-13, "cross_section_cm²": {"150 K": 2.3e-22, "450 K": 1.1e-18}, "its_activation_energy_near_300_K_eV": 0.19}}, "agreement_between_methods": {"the_level_lies": {"in the gap's lower half": "HSE06, DD-r²SCAN and HISS"}, "the_lower_barrier_on_the_curves_is": {"the hole's": "HSE06, DD-r²SCAN and HISS"}, "the_electron's_capture_is": {"inverted": "HSE06, DD-r²SCAN and HISS"}, "the_hole's_capture_is": {"not inverted": "HSE06, DD-r²SCAN and HISS"}, "range_of_λ_among_the_hybrids_as_percent_of_its_mean": 15}, "atoms_in_HSE06": {"orbital_that_takes_the_carrier": "By Löwdin's projections at x = 0.5 and one k-point, which can make like atoms differ, it has 55% on O7 (mostly p), 13% on O3 (mostly p) and 10% on O11 (mostly p), and 6% on the half of the atoms that is furthest from the defect.", "bonds_and_near_distances_that_change_most_Å_from_+2_to_+1": ["Hf3–O7 2.326 → 2.117", "Hf4–O7 2.190 → 2.049", "O7–Sc1 2.164 → 2.048", "O6–Sc1 2.129 → 2.241", "Hf4–O13 2.093 → 2.183", "Hf4–O12 2.206 → 2.293", "Hf2–Sc1 3.621 → 3.588"], "shortest_distances_between_a_vacancy's_neighbours_Å": ["Hf–Sc 3.62 → 3.59 (3.31 in the perfect crystal)", "Hf–Hf 3.78 → 3.79 (3.41 in the perfect crystal)", "Hf–Sc 4.34 → 4.33 (3.91 in the perfect crystal)"], "columns": "atom | place at x = 0, in Å from the defect's middle | move to x = 1, in Å | moments at x = 0 and 1, in μB | Bader charges likewise", "nearest_atoms": ["Sc1 | -1.01 0.54 -0.14 | 0.09 0.09 -0.02 | 0.00 0.00 | 2.15 2.15", "O1 | -2.35 1.68 0.87 | 0.02 0.01 -0.01 | 0.00 0.00 | -1.39 -1.39", "O2 | -1.42 -0.94 -1.54 | 0.03 0.03 0.00 | 0.00 0.00 | -1.40 -1.41", "O3 | 0.10 1.20 1.50 | -0.05 -0.08 0.16 | 0.11 0.00 | -1.32 -1.37", "O4 | -1.86 1.62 -1.76 | -0.05 0.00 -0.02 | 0.00 0.00 | -1.40 -1.40", "O5 | 2.94 -0.96 0.93 | 0.00 -0.01 0.00 | 0.00 0.00 | -1.42 -1.43", "O6 | -1.81 -1.01 1.07 | 0.01 -0.01 -0.01 | 0.00 0.00 | -1.40 -1.41", "O7 | 0.63 1.73 -0.90 | -0.15 0.21 0.01 | 0.72 0.00 | -0.90 -1.37", "Hf1 | 2.29 -2.22 -0.67 | 0.01 0.00 0.00 | 0.00 0.00 | 2.74 2.73", "Hf2 | 1.76 0.22 2.16 | -0.01 -0.01 0.02 | 0.00 0.00 | 2.75 2.74", "O8 | 1.37 -1.26 -2.26 | 0.00 0.01 0.00 | 0.00 0.00 | -1.37 -1.38", "O9 | 0.44 -3.02 -0.74 | 0.01 0.00 0.00 | 0.00 0.00 | -1.37 -1.37", "O10 | 0.56 -1.32 2.70 | 0.03 -0.06 0.00 | 0.01 0.00 | -1.37 -1.37", "Hf3 | -0.33 2.73 -2.77 | 0.05 -0.06 0.05 | 0.00 0.00 | 2.77 2.77", "O11 | 0.90 1.23 -3.40 | 0.02 -0.01 -0.10 | 0.09 0.00 | -1.31 -1.35", "Hf4 | 2.26 3.16 -0.55 | -0.12 -0.05 -0.01 | 0.01 0.00 | 2.77 2.77", "O12 | 3.33 4.19 1.07 | -0.01 -0.01 0.01 | 0.00 0.00 | -1.41 -1.41", "O13 | 3.75 4.25 -1.52 | -0.02 -0.01 0.00 | 0.00 0.00 | -1.40 -1.41"]}, "curves_in_HSE06": {"columns": "x | Q in u½Å | the cell's energy in eV above its own minimum, of Sc_Hf–v_O(+2) | of Sc_Hf–v_O(+1). Brackets mark a point that the curve leaves out, as one charge's electrons are changing their state there or before it, and a dash one that wasn't obtained.", "points": ["-1.67 | -5.21 | 2.595 | 7.227", "-1.22 | -3.81 | 1.397 | 5.241", "-0.80 | -2.50 | 0.602 | 3.582", "-0.40 | -1.26 | 0.151 | 2.243", "0.00 | 0.00 | 0.000 | 1.174", "0.25 | 0.78 | 0.055 | 0.671", "0.50 | 1.56 | 0.206 | 0.303", "0.75 | 2.34 | (0.400) | 0.077", "1.00 | 3.13 | (0.466) | 0.000", "1.34 | 4.19 | (0.599) | 0.144", "1.69 | 5.28 | (1.030) | 0.603", "2.05 | 6.40 | (1.794) | 1.400", "2.43 | 7.59 | (2.954) | 2.596"]}, "host_crystal": {"primitive_cell_Å": ["5.1136 0.0000 -0.0068", "0.0000 5.1816 0.0000", "-0.8647 0.0000 5.2237"], "supercell_matrix": [[-1, 2, -1], [1, 2, 1], [2, -1, -1]], "nearest_image_Å": 12.4, "means_over_directions_in_r²SCAN": {"optical_permittivity": 4.55, "static_permittivity": 17.6, "mean_longitudinal_optical_phonon_meV": 83}, "masses_of_one_band_and_valley_in_HSE06": {"electron": {"density_of_states": 1.6, "harmonic_mean": 1.3}, "hole": {"density_of_states": 3.1, "harmonic_mean": 2.7}}}, "notes_on_the_results": {"notes_with_values_in_HSE06_unless_they_name_another_method": ["In r²SCAN a carrier spread over the cell on relaxing, so there are no values.", "With no defect, this host traps two holes in HSE06 as an O–O bond, and this level is little deeper than that, if at all. "]}, "run_times": ["HSE06 relaxation and search for lower electronic states in our DFT code, 3 runs (143 atoms): 28 to 46 s each on one H100.", "HSE06 in our DFT code: both charges' relaxations, the points of both curves, and the searches for lower electronic states (143 atoms): 257 s on one H100.", "HSE06 relaxation of the perfect supercell, and band edges in the primitive cell, in our DFT code (144 atoms): 19 s on one H200.", "HSE06 electron–phonon couplings with the band edges in our DFT code (143 atoms): 121 s on one H100.", "DD-r²SCAN in our DFT code: both charges' relaxations, the points of both curves, and the searches for lower electronic states (143 atoms): 336 s on one H100.", "DD-r²SCAN relaxation of the perfect supercell, and band edges in the primitive cell, in our DFT code (144 atoms): 17 s on one H200.", "HISS in our DFT code: both charges' relaxations, the points of both curves, and the searches for lower electronic states (143 atoms): 341 s on one H100.", "HISS relaxation of the perfect supercell, and band edges in the primitive cell, in our DFT code (144 atoms): 49 s on one H200.", "r²SCAN in our DFT code: both charges' relaxations, the points of both curves, and the searches for lower electronic states (143 atoms): 1,304 s on 32 vCPUs (AMD EPYC 9755).", "r²SCAN relaxation of the perfect supercell, and band edges in the primitive cell, in our DFT code (144 atoms): 20 s on 32 vCPUs (AMD EPYC)."]}